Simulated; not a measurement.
{"defect": "a dangling bond on Ge, backed by three O", "passivant": "F", "place": "5.1 Å into the amorphous GeO₂ from interface 1, Ge(001) under nitrided GeO₂", "stack": "nitrided GeO₂ on Ge(001)", "series": ["one dangling bond's passivants (at H110, a dangling bond on Ge, backed by three O) in a stack of nitrided GeO₂ on Ge(001), by the passivant", "F on the dangling bonds in a stack of nitrided GeO₂ on Ge(001)"], "model": "The clean cell has 193 atoms and is 11.4 × 11.4 Å in the plane. It repeats 17 Å of Ge and 11 Å of amorphous GeO₂, with no vacuum. In the plane the Ge has r²SCAN's lattice constant (a = 5.677 Å). The film is one small, fully bonded network of about 3.6 g/cm³, which stands in for the glass. It has five N atoms near interface 1 and three near interface 2, but its band edges and permittivity are taken as the pure oxide's. The channel's atoms with one, two and three bonds to O or N number 1, 7 and 0 at interface 1, and 4, 3 and 1 at interface 2. The cell is one of 48 networks that were annealed by switching bonds under a model of springs, with four H atoms on chosen sorts of site. The learned potential PET-MAD relaxed the lowest, and r²SCAN chose among eight for a low energy, a clean gap, a small field in the channel and a usual density. The cell was aged until 47 anneals and pushes with PET-MAD proposed nothing that r²SCAN put 0.01 eV lower. r²SCAN then relaxed its atoms and its period. A real interface has many local structures, and this is only one.", "method": "Plane-wave PAW DFT in our DFT code, with waves that fade out about a cutoff of 510 eV and end at 561, the one k-point (¼, ¼, ¼) and 0.01 eV of Gaussian smearing. The meta-GGA r²SCAN and the screened hybrid HSE06 each relaxed all the atoms, at a fixed lattice. The learned potential PET-MAD, which knows no charge, relaxed 11 starts of the bare defect and 40 with the passivant, and proposed their forms. Rough neutral single points, and then the relaxed states' orbitals, suggested which charges could be stable with the Fermi level between about -1.6 and 1.8 eV on HSE06's scale below. No charge past ±4 was tried, nor past ±2 in a cell that differs from the clean one only by an O atom or an added H. r²SCAN relaxed the likeliest forms, and any that were built by rule, with the charge +1, 0 or −1 when bare and 0 with the passivant. In each charge that the passivated one held, it also relaxed any new form among the lowest two that another learned potential found from those forms and 32 or more distortions. For the passivated defect that search had two rounds, whose starts and forms are counted together, repeats included. The second had more and other distortions, and handed up to twice as many forms to r²SCAN. HSE06 relaxed the lowest of them, and further starts. Each charge's lowest state was then solved again with a free spin and a search for lower electronic states. A charge counts only if it stays at the defect, and its periodic images are removed by this study's own solution of Komsa and Pasquarello's model for layered dielectrics. The single points are only of the charges that HSE06 holds. So small a cell can't show a shallow level. A layer's band edges are calculated apart, in the same functional on a k-mesh, and lined up by the potential at its inner atoms. They are the bulk material's, and lack a thin layer's confinement, though a monolayer's are those of the lone sheet. A crystal's have r²SCAN's shift from spin–orbit coupling, which nothing else has, and a glass's lie in the tails of its bands. No energy has vibrations or temperature.", "known_errors": "Against 10 measured activation energies of H₂'s reaction with dangling bonds and of the H's loss, with zero-point terms, HSE06 was 0.35 eV off on average (16% of their size). That missed our marks, but beat predicting no change between like cases. The others' mean misses were: HISS 0.36 eV (17%), r²SCAN 0.39 eV (18%). At the Si and Ge of a channel, its barriers counted from H₂ in the gas were on average 0.33 eV too low (21%), and its energies to free an H atom 0.48 eV too high (18%). Some of the measured barriers count from H₂ dissolved in the oxide, which could move that first error by 0.1 eV (6%) either way. Those are all in Si, SiGe, SiC or SiO₂, and no other material's, passivant's or step's energy was checked. r²SCAN's anharmonic X–H stretches were on average 2.6% from 12 measured ones, some of them on free surfaces. That failed our check, as it did no better between like cases than predicting no change. Against 10 measured levels of dangling bonds at Si and SiC under SiO₂, HSE06 was 0.58 eV off on average (28% of the gap). That failed our check, as it did no better between like cases than predicting no change. On Si its +1/0 levels were on average 0.31 eV too low (28%), and its 0/−1 levels 0.13 eV too high (12%). On SiC those of a C adatom over a second-layer C, which may not be the measured centre, were 2.01 eV too high (62%). Against 46 measured levels of main-group defects in bulk crystals, placed in the middle of such stacks' channels, HSE06 gave a value for 43, and was 0.13 eV off on average (7% of the gap). That missed our marks, but beat predicting no change between like cases. Against 24 measured levels of transition metals placed likewise, HSE06 was 0.18 eV off on average (13% of the gap). That passed our check. Against 9 measured levels in insulators, which are less surely assigned, HSE06 gave a value for 7, and was 0.54 eV off on average (8% of the insulator's calculated gap), mostly too low. That missed our marks, but beat predicting no change between like cases. Against 36 measured valence offsets at insulators, HSE06 was 0.73 eV off on average (36% of their size), mostly too low. That missed our marks, but beat predicting no change between like cases. HSE06's isotropic hyperfine couplings were a median of 22% from 9 measured ones. That missed our marks, but beat predicting no change between like cases. A 4×4 k-mesh moved r²SCAN's formation energies of seven defects by up to 0.03 eV (about 1%) in a stack on Si that is 12 Å wide, and a Si vacancy's by 0.18 eV (about 5%) in one of 11 Å. The search for forms had one round unless the method says two, and it can miss a lower one, above all in a glass. After one round, a harder search put some charge over 0.1 eV lower in r²SCAN in 18 of 70 random defects, by 0.55 eV on average (19% of those formation energies) and up to 1.3. After two, a third round did so in 8 of 50 others, by 0.47 eV on average (23% of those formation energies) and up to 1.0. A state with fewer than two unpaired electrons had our DFT code's light search for lower electronic states, and its standard one lowered none of 180 such states. In 139 defects, VASP's r²SCAN levels on the same structures differed by 0.02 eV on average (0.8% of the first layer's HSE06 gap). In 73 cases drawn at random, a wider search from another seed found a passivated form over 0.1 eV lower in r²SCAN for 21, by up to 3.44 eV (74% of its binding energy). In 69 cases, VASP's r²SCAN binding energy on the same structures differed by 0.03 eV on average (0.5%).", "notes": ["The stack was built round an H atom at this site, so a larger passivant may have less room than one that was there as the insulator grew.", "In each charge the search preferred forms in which the passivant stays as a cap on that atom. One with other bonds can be lower.", "The lone interstitial: In HSE06's charge −1 it brings the new bonds Ge117–O175 and Ge120–F194.", "Where a charge has rebonded, that goes into its binding and reaction energies too.", "Bare: In HSE06's charge +1 every held start rebonded, so that the defect left the site at which it was made, or spread into the glass. A level to a charge that stayed includes that rearrangement, which needn't be undone when the carrier returns.", "Bare: The defect may have further levels in its own layer's wider gap, since a charge whose orbital lies in the bands of Ge can't be kept on it here.", "With the passivant: No other charge was run, as no form had an orbital at the defect that could take one in that range. This cell can't show a shallow level.", "With the passivant: The defect may have further levels in its own layer's wider gap, since a charge whose orbital lies in the bands of Ge can't be kept on it here."], "conventions": "Edges, levels and orbitals count from each functional's own valence edge of Ge, where that layer comes nearest to the bare defect, though a lone interstitial inside that layer counts from the edge at its own place. A built-in field makes that edge vary with depth, which moves any energy that changes the charge. A binding energy is what it takes to remove the passivant, and a reaction energy is negative where passivation gives energy off. An energy at an edge or at mid-gap has the Fermi level there in Ge, and each defect in its lowest held charge. Atoms keep their numbers in the clean stack, added ones follow those, and z runs across the layers. Each near atom is at its periodic image nearest the defect, so a bond may cross the cell's edge. An IAO charge is an atom's charge in our DFT code's intrinsic atomic orbitals.", "band_edges_eV": {"HSE06": {"Ge": {"valence": 0.0, "conduction": 0.67}, "amorphous GeO₂": {"valence": -3.43, "conduction": 1.76}}, "HISS": {"Ge": {"valence": 0.0, "conduction": 0.93}, "amorphous GeO₂": {"valence": -3.93, "conduction": 2.35}}, "TASK": {"Ge": {"valence": 0.0, "conduction": 0.73}, "amorphous GeO₂": {"valence": -3.02, "conduction": 2.21}}, "r²SCAN": {"Ge": {"valence": 0.0, "conduction": 0.26}, "amorphous GeO₂": {"valence": -2.74, "conduction": 1.2}}, "G₀W₀ from HSE06, in the bulk crystal, on HSE06's scale, with no like correction to the defect's levels": {"known_error": "G₀W₀'s edges aren't shown to be better than the hybrids'.", "Ge": {"valence": -0.51, "conduction": 0.27}}}, "binding_energy_eV": {"against a free F atom": {"with both in charge 0": {"HSE06": 5.27, "HISS": 5.46, "r²SCAN": 5.38}, "at the valence edge": {"HSE06": 4.89, "HISS": 5.03, "r²SCAN": 5.25}, "at mid-gap": {"HSE06": 5.22, "HISS": 5.46, "r²SCAN": 5.38}, "at the conduction edge": {"HSE06": 5.03, "HISS": 5.23, "r²SCAN": 5.27}}, "against interstitial F, as found at one place 5.2 Å into the amorphous GeO₂": {"at the valence edge, where HSE06 gives that the charge −1": {"HSE06": 1.42, "r²SCAN": 1.26}, "at mid-gap, where HSE06 gives that the charge −1": {"HSE06": 1.42, "r²SCAN": 1.26}, "at the conduction edge, where HSE06 gives that the charge −1": {"HSE06": 0.89, "r²SCAN": 1.02}}}, "reaction_energy_at_mid-gap_eV": {"exchanging atoms with F₂ molecules": {"HSE06": -4.44, "HISS": -4.81, "r²SCAN": -4.52}, "from HF, giving off 1/2 H₂": {"HSE06": -1.54, "HISS": -1.77, "r²SCAN": -1.7}}, "effect on the gap of Ge": {"bare, it has a deep level in the gap, with a charge that has rebonded; with the passivant, it is neutral across the gap": ["HSE06", "HISS", "r²SCAN"]}, "lowest_held_charges_as_the_Fermi_level_rises_through_that_gap": {"bare": {"HSE06": ["+1", "0", "−1"], "HISS": ["+1", "0", "−1"], "TASK": ["0", "−1"], "r²SCAN": ["+1", "0", "−1"]}, "passivated": {"HSE06": ["0"], "HISS": ["0"], "r²SCAN": ["0"]}}, "charge_transition_levels_eV": {"bare": {"+1/0": {"HSE06": 0.38, "HISS": 0.42, "TASK": -0.07, "r²SCAN": 0.14}, "0/−1": {"HSE06": 0.42, "HISS": 0.71, "TASK": 0.28, "r²SCAN": 0.15}}, "passivated": "No deep level was found."}, "agreement_of_the_functionals": {"spread_of_the_binding_energy_at_mid-gap": "0.24 eV, or 5% of HSE06's binding energy", "all_give_the_reaction_with_the_elements_one_sign": true, "all_give_one_effect_on_the_gap": true}, "bare_at_mid-gap_in_HSE06": [{"charge": "+1", "net_spin_moment_mu_B": 0, "atoms": [{"atom": "Ge109", "bonds_angstrom": {"O158": 1.722, "O155": 1.739, "O162": 1.767, "O143": 1.768}, "bond_angles_degrees": [100.0, 106.6, 108.2, 110.3, 114.9, 115.3], "iao_charge": 1.66, "iao_charge_in_the_clean_stack": 1.38}, {"atom": "Ge116", "bonds_angstrom": {"O143": 1.737, "N102": 1.849, "N101": 1.872, "O146": 1.911}, "bond_angles_degrees": [92.5, 102.7, 104.0, 105.7, 112.2, 134.9], "iao_charge": 1.43, "iao_charge_in_the_clean_stack": 1.47}, {"atom": "O162", "bonds_angstrom": {"Ge109": 1.767, "Ge126": 1.782}, "bond_angles_degrees": [151.0], "iao_charge": -0.84, "iao_charge_in_the_clean_stack": -0.81}], "new_bonds_angstrom": {"Ge109–O162": 1.77, "Ge116–O146": 1.91}, "broken_bonds_angstrom": {"Ge116–O162": 2.75}, "largest_move_of_a_host_atom_angstrom": {"within 5 Å": 1.52, "beyond": 1.25}, "included_correction_for_periodic_images_eV": 0.02}], "passivated_in_HSE06": [{"charge": "0", "net_spin_moment_mu_B": 0, "atoms": [{"atom": "F194", "bonds_angstrom": {"Ge109": 1.713}, "iao_charge": -0.52}, {"atom": "Ge109", "bonds_angstrom": {"F194": 1.713, "O143": 1.72, "O158": 1.729, "O155": 1.738}, "bond_angles_degrees": [105.2, 106.2, 107.2, 110.8, 113.8, 113.8], "iao_charge": 1.73, "iao_charge_in_the_clean_stack": 1.38}], "new_bonds_angstrom": {"Ge109–F194": 1.71}, "largest_move_of_a_host_atom_angstrom": {"within 5 Å": 0.11, "beyond": 0.05}, "included_correction_for_periodic_images_eV": 0.0, "near_atoms_angstrom": {"Ge109": [0.79, -0.04, -0.32], "F194": [-0.79, 0.04, 0.32], "O143": [0.62, 0.1, -2.03], "O155": [1.7, 1.26, 0.4], "O158": [1.58, -1.56, -0.07], "O164": [-0.91, -2.79, 0.32], "O192": [-1.23, 2.21, -1.85], "O144": [0.36, 1.27, 2.86], "Ge121": [0.81, -3.03, 0.42], "Ge136": [1.97, 1.34, 2.13], "O142": [-2.49, -0.33, -2.41], "Ge127": [-2.71, 1.33, -2.05], "Ge116": [1.81, 0.61, -3.2], "Ge130": [-2.13, -2.68, 1.55], "O188": [2.8, -0.15, 2.55], "O151": [-1.71, -1.85, 3.03], "O156": [-3.74, 1.42, -0.68], "O190": [-3.56, -1.92, 0.88], "O162": [3.4, 0.18, -2.62]}}], "run_times": ["r²SCAN relaxation in our DFT code, 19 runs (192 to 194 atoms): 110 to 1,097 s each on 16 vCPUs (AMD EPYC, Intel Xeon).", "search of the defect's forms with the learned potential PET-MAD, 5 runs (192 to 194 atoms): 94 to 496 s each on 16 vCPUs (AMD EPYC, Intel Xeon).", "r²SCAN single point with a search for lower states in our DFT code, 6 runs (192 to 194 atoms): 179 to 800 s each on 16 vCPUs (AMD EPYC, Intel Xeon).", "r²SCAN rough single points on the proposed forms in our DFT code, 7 runs (192 to 194 atoms): 108 to 289 s each on 16 vCPUs (AMD EPYC, AMD EPYC 9755, AMD EPYC 9R45, Intel Xeon, Intel Xeon 6975P-C).", "HSE06 relaxation in our DFT code, 6 runs (192 to 194 atoms): 240 to 2,107 s each on 32 vCPUs (AMD EPYC, Intel Xeon).", "HSE06 single point with a search for lower states in our DFT code, 6 runs (192 to 194 atoms): 41 to 82 s each on one H100.", "HISS single point with a search for lower states in our DFT code, 5 runs (192 to 193 atoms): 56 to 98 s each on one H100.", "TASK single point with a search for lower states in our DFT code, 4 runs (192 to 193 atoms): 161 to 617 s each on 16 vCPUs (AMD EPYC, AMD EPYC 9755, AMD EPYC 9R45, Intel Xeon 6975P-C).", "r²SCAN relaxation in our DFT code, 2 runs (193 atoms): 16 to 29 s each on one H100.", "relaxations with a learned potential, and not DFT, 4 runs (193 to 194 atoms): 5 to 14 s each on one shared H100."]}